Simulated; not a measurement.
{"formula": "NaLiFe(PO4)F", "space_group": "Pnma", "property": "band gap", "method": {"name": "HSE06, without phonons or spin–orbit coupling", "program": "dft", "known_error": "In our tests on 44 magnetic insulators of 3d metals, HSE06 missed the measured gap, mostly an edge of absorption, by 0.7 eV on average, and was usually too wide."}, "notes": ["The least direct gap is taken within one spin.", "Excitations within a partly filled d shell can absorb light far below this gap.", "Coordinates of k are in the reciprocal axes of the conventional cell.", "The remaining notes are on the crystal's structure and ground state.", "r²SCAN+U can choose the wrong magnetic order, or give one to a crystal that really has none."], "caution": "The crystal's structure or ground state is in some doubt; see the notes after the results.", "structure": {"cell": {"a": 10.994, "b": 6.339, "c": 11.409}, "sites": [["Na", "8d", 0.2247, 0.0074, 0.1513], ["Li", "4c", 0.272, 0.25, 0.9088], ["Li", "4c", 0.4449, 0.25, 0.268], ["Fe", "4a", 0, 0, 0], ["Fe", "4b", 0, 0, 0.5], ["P", "4c", 0.042, 0.25, 0.7581], ["P", "4c", 0.2458, 0.25, 0.42], ["O", "4c", 0.1812, 0.25, 0.7591], ["O", "4c", 0.2659, 0.25, 0.2888], ["O", "4c", 0.3719, 0.25, 0.4833], ["O", "4c", 0.4917, 0.25, 0.8685], ["O", "8d", 0.0065, 0.5483, 0.179], ["O", "8d", 0.1791, 0.0495, 0.462], ["F", "4c", 0.1325, 0.25, 0.0269], ["F", "4c", 0.4355, 0.25, 0.1083]], "relaxed_in": "r²SCAN+U (U = 2.5 eV on Fe)", "starting_structure": "a calculated one from the Materials Project"}, "values": {"band_gap_eV": 3.55, "gap_type": "between opposite spins", "valence_top_at": "Γ", "conduction_bottom_at": "zone-boundary point k = (0.5, 0, 0.5)", "least_direct_gap_eV": 3.77, "least_direct_gap_at": "Γ", "sizes_of_the_largest_moments_within_atomic_spheres_μB": {"Fe": 3.47}}, "ground_state": {"method": "r²SCAN+U", "program": "dft", "energy_above_hull_meV_per_atom": 4, "band_gap_eV": 2.94, "magnetic_order": "ferrimagnetic"}, "notes_on_the_results": {"notes": ["The valence top is in the spin of the positive moments, and the conduction bottom in the other.", "The remaining notes are on the crystal's structure and ground state.", "Its opposed Fe moments are equal, as in an antiferromagnet, and it counts as ferrimagnetic only because no symmetry relates their sites.", "In rougher runs, whose k-points may differ, another magnetic order lies only 1.9 meV per Fe above the one that is given, and has a gap in r²SCAN+U that is about 0.4 eV wider."]}, "run_times": {"this_property": ["HSE06 single point with band energies (72 atoms, 8 k-points, bands at 4 k-points, spin-polarised): 1.9 min on 32 vCPUs (AMD EPYC)."]}}